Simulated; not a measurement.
{"formula": "BiRhCl6", "space_group": "C2", "property": "refractive index and optical absorption", "method": {"name": "r²SCAN+rVV10 by independent particles, moved to HSE06's gap, without excitons, local fields, phonons or spin–orbit coupling", "program": "dft", "known_error": "In our tests on 54 crystals with direct gaps over 1.2 eV, it missed the refractive index measured below the gap by 3% on average, while Abbe numbers were about a quarter too high, and absorption near the edge was often only half the measured."}, "notes": ["Local fields would lower the index and the absorption most for light polarised perpendicular to its layers. In our tests on four layered semiconductors, that index less the one within the layers was 0.2 to 0.6 too high, so a large birefringence may be half the real one, and a small one many times too small or of the wrong sign. If p, d or f levels of Bi form a band edge, spin–orbit coupling mixes them, which can brighten a weak or forbidden transition, though not one that parity forbids, and can shrink the spread between polarisations.", "If this gap lies between the filled and the empty d levels of Rh, excitations within that shell can absorb light far below it.", "The onsets share the error of HSE06's gap. In our tests on 13 compounds of Ru, Rh or Os without moments, to which it gave under 2.3 eV, HSE06's gap was always wider than the measured one, by 0.35 eV on average.", "Coordinates of k are in the reciprocal axes of the conventional cell.", "The remaining notes are on the crystal's structure and ground state.", "In our tests on compounds of Rh, Ir, Pd, Pt or Au with oxygen or a halogen, the gap in r²SCAN+rVV10 was typically 30 to 50% narrower than HSE06's, which may itself be too wide."], "caution": "Some of these results are doubtful; see the notes after them.", "values": {"refractive_index_at_long_wavelengths": 2.1, "electronic_permittivity": 4.42, "refractive_index_at_589_nm": 2.19, "refractive_index_at_589_nm_by_polarisation": {"nearly perpendicular to the ab plane": 2.13, "along b": 2.22, "at 6° from a": 2.22}, "birefringence_at_long_wavelengths": 0.081, "birefringence_at_589_nm": 0.09, "abbe_number": 16, "onset_of_direct_absorption_at_1_per_μm_eV": 2.95, "onset_above_band_gap_eV": 0.25, "onset_of_direct_absorption_at_10_per_μm_eV": 4.42, "direct_absorption_at_589_nm_per_μm": 0, "efficiency_of_an_ideal_solar_cell_0.5_μm_thick_by_direct_absorption_percent": 4.4}, "structure": {"cell": {"a": 6.492, "b": 11.28, "c": 6.155, "beta": 110.61}, "sites": [["Bi", "2a", 0, 0, 0], ["Rh", "2a", 0, 0.332, 0], ["Cl", "4c", 0.2179, 0.3288, 0.7652], ["Cl", "4c", 0.2229, 0.4792, 0.2448], ["Cl", "4c", 0.2283, 0.1882, 0.2482]], "relaxed_in": "r²SCAN+rVV10", "starting_structure": "a calculated one from the Open Quantum Materials Database"}, "ground_state": {"method": "r²SCAN+rVV10", "program": "dft", "energy_above_hull_meV_per_atom": 40, "magnetic_order": "none"}, "notes_on_the_results": {"notes": ["Every transition is moved up by 1.11 eV, which makes the least direct gap 2.89 eV, as in HSE06. The band gap in HSE06 is 2.69 eV, and without phonons nothing is absorbed between the two.", "The transition across r²SCAN+rVV10's least direct gap, at a point near k = (0, 0.67, 0.5), is weak: its Kane energy 2|p|²/m is 0.01 eV, as a mean over polarisations. The first transition at that point whose mean Kane energy is 1 eV or more lies 2.47 eV higher.", "Some polarisation reaches 1 per μm at 2.93 eV, and at 3.10 eV all of them do, a spread of 0.17 eV. The first polarisation lies at 31° from c and the last at 53° from c, 84° apart. In between, the strongest absorption falls back to 1.7 per μm, at 3.06 eV.", "Up to 10 eV, the mean ε₂, smoothed by 0.1 eV, has 5 peaks, of which the lowest in energy and the most prominent are 0.82 at 3.7 eV, 3.0 at 4.8 eV, 7.5 at 5.5 eV and 9.1 at 6.7 eV.", "Sunlight (AM1.5G) offers 4.1 mA/cm² above the band gap of 2.69 eV, of which a film 500 nm thick on a mirror, with no reflection at its front, absorbs 2.0 by direct transitions. With only the radiative loss of a perfect absorber with that gap, a film's efficiency would be 4.4%.", "Spin–orbit coupling, which is left out, narrows the least direct gap by 0.09 eV, and may move the onsets by as much."]}, "run_times": {"this_property": ["HSE06 single point with band energies (8 atoms, 40 k-points, bands at 6 k-points): 14 s on 16 vCPUs (Intel Xeon).", "r²SCAN+rVV10 single point with independent-particle optics (8 atoms, 100 k-points, 81 bands, k·p interpolation between the k-points): 69 s on 4 vCPUs (Intel Xeon).", "r²SCAN+rVV10 single point with independent-particle optics (8 atoms, 100 k-points, 1 k-point for the optics, 20 empty bands): 43 s on 4 vCPUs (Intel Xeon).", "Together these used 11 vCPU-minutes."]}}